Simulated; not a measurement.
{"formula": "WB4", "space_group": "P6_3/mmc", "property": "the elastic constants, and the bulk, shear and Young's moduli, in a hybrid", "method": {"name": "small strains in a hybrid, starting from the crystal as relaxed in PBE0", "program": "dft", "run_in": "PBE0", "as_run": ["The DFT code strained the relaxed crystal in PBE0. Its stresses are corrected for a coarse k-mesh by runs of r²SCAN. r²SCAN has next to no gap there, so a second coarse mesh checks that correction. With unscreened exchange a metal's shear constants may be further off."], "in_general": "The crystal is strained slightly along each independent direction, in the hybrid that relaxed it and its own magnetic order. Each cell's atoms are relaxed on a coarse k-mesh, and r²SCAN's change of stress on a fine one corrects for that, except in a magnetic or correlated insulator, or where a strain nearly closes r²SCAN's gap. The moduli are Hill's means at 0 K. The DFT code relaxes the crystal and each strained cell's atoms, and gives the stresses. Our own scripts combine them and fit the constants.", "caveats": ["Those differ slightly, which adds to the error of any difference between the runs, and can by itself fail a check.", "Two compounds called WB₄ have this group. This is the stoichiometric one, made under high pressure, and a model of the usual one, which is about WB₄.₂, is calculated apart."]}, "caution": "Some of these results are doubtful; see the notes after them.", "structure": {"cell": {"a": 2.941, "c": 10.926}, "sites": [["W", "2c", "1/3", "2/3", 0.25], ["B", "4f", "1/3", "2/3", 0.0463], ["B", "4f", "1/3", "2/3", 0.6113]], "relaxed_in": "PBE0", "starting_structure": "a calculated one from the Open Quantum Materials Database"}, "values": {"bulk_modulus_in_GPa": 316, "shear_modulus_in_GPa": 230, "Young's_modulus_in_GPa": 556}, "notes_on_the_results": {"notes": ["The DFT code strained the relaxed crystal in PBE0. Its stresses are corrected for a coarse k-mesh by runs of r²SCAN. r²SCAN has next to no gap there, so a second coarse mesh checks that correction. With unscreened exchange a metal's shear constants may be further off.", "Elastic constants in GPa (atoms relaxed under strains of about 2%, x along a and y in the plane of a and b): C₁₁ = 591, C₁₂ = 139, C₁₃ = 101, C₃₃ = 1058, C₄₄ = 175.", "A polycrystal, by Hill's mean: bulk modulus 316 GPa, shear modulus 230 GPa, Young's modulus 556 GPa, Poisson's ratio 0.21.", "With 300 k-points on the coarse mesh in place of 243, the bulk and shear moduli are 316 and 230 GPa, and single strains' stiffnesses move by up to 3%.", "Held at PBE0's lattice and not its own, and with its atoms relaxed, r²SCAN gives a bulk modulus of 316 GPa and a shear modulus of 235 GPa."], "on_the_method": {"caveats": ["With 300 k-points on the coarse mesh in place of 243, the bulk and shear moduli are 316 and 230 GPa, and single strains' stiffnesses move by up to 3%."]}}, "run_times": {"this_calculation": ["r²SCAN relaxation in a fixed cell for the elastic constants, 5 runs (10 atoms, 2,400 k-points): from 10 s (4 steps) to 60 s (6 steps) on 16 vCPUs, summing to 2.5 min.", "PBE0 relaxation in a fixed cell for the elastic constants, 4 runs (10 atoms, 243 k-points): from 80 s to 2.6 min (both of those: 5 steps) on 16 vCPUs, summing to 8.4 min.", "r²SCAN single point for the elastic constants, 8 runs (10 atoms): from 3 s (243 k-points) to 6 s (300 k-points) on 4 vCPUs, summing to 39 s.", "r²SCAN single point for the elastic constants, 2 runs (10 atoms, 2,400 k-points): 8 s each on 4 vCPUs.", "r²SCAN single point for the elastic constants, 2 runs (10 atoms, 2,400 k-points): 13 to 16 s each on 16 vCPUs (Intel Xeon).", "PBE0 single point for the elastic constants, 4 runs (10 atoms, 300 k-points): 13 to 69 s each on 16 vCPUs, summing to 2.6 min.", "Together these used 3.8 vCPU-hours."]}}